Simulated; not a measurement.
{"formula": "Sc4Ir3In", "space_group": "P4/mmm", "property": "magnetic ground state among collinear orders", "method": {"name": "r²SCAN", "program": "dft", "known_error": "On metals with no moment on V to Ni or in an f shell in our tests, it told rightly whether a magnet has a net moment or is an antiferromagnet in 4 of 7, gave moments to 7 of 18 that have no magnetic order, and made weak magnets' moments several times too large. Its competing phases and elements may have used any of our builds. Put on one zero, their energies agreed within 0.13 meV per atom in nine of ten, but about one magnetic run in fifty ended in another state."}, "notes": ["The moments are spins alone, and a site's is that within a sphere whose radius is about 0.4 of its atom's shortest bond.", "A label such as Ir1 counts that element's sites, in the structure's order.", "The polarisation is averaged over about 0.1 eV.", "The values leave out spin–orbit coupling."], "caution": "Some of these results are doubtful; see the notes after them.", "values": {"magnetic_order": "ferromagnetic", "kind_of_order_is_decided_in_this_method": false, "net_moment_μB_per_formula_unit": 0.12, "magnetisation_T": 0.01, "site_moments_μB": {"Ir1": 0.09, "Ir3": 0.09}, "spin_polarisation_at_fermi_level_percent": 15, "list_of_orders": [{"order": "parallel spins", "energy_meV_per_magnetic_atom": 0}, {"order": "spins opposed in all of the Ir1–Ir1 pairs at 6.73 Å", "energy_meV_per_magnetic_atom": 0.0}, {"order": "no moments", "energy_meV_per_magnetic_atom": 6.8}]}, "structure": {"cell": {"a": 4.579, "c": 6.793}, "sites": [["Sc", "4i", 0, 0.5, 0.2362], ["Ir", "1a", 0, 0, 0], ["Ir", "1b", 0, 0, 0.5], ["Ir", "1c", 0.5, 0.5, 0], ["In", "1d", 0.5, 0.5, 0.5]], "relaxed_in": "r²SCAN", "starting_structure": "a calculated one from the Alexandria database"}, "ground_state": {"method": "r²SCAN", "program": "dft", "energy_above_hull_meV_per_atom": 78}, "notes_on_the_results": {"notes": ["By their coarse meshes of k-points, the list's energies can be several meV off.", "The magnetic order is undecided, since the lowest states are too close to rank with confidence. The values are for one of them. DFT often gives a metal weak moments that the real one lacks, so this one's may not be real.", "No state is clearly lower than this one, of those found from nine collinear starts. The list's distances and energies, per magnetic atom, are from rougher runs with fewer k-points, on the structure relaxed from parallel spins. With the two compared states relaxed and with the full k-points, the best other state lies 0.1 meV per magnetic atom lower. That is so slight that parallel spins are shown by convention. One rougher run, whose opposed spins are slight within the atomic spheres, ended 1.9 meV per magnetic atom above parallel spins, and isn't counted among the other states. The atoms that count as magnetic here are 2/3 of the Ir."]}}